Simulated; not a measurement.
{"formula": "Rb2NaBi", "space_group": "P6_3/mmc", "property": "orbital make-up of the electronic states", "method": {"name": "r²SCAN+rVV10, with Löwdin's projections of the states", "program": "our DFT code", "known_error": "In our tests on 61 crystals, our DFT code and VASP agreed within 0.05 eV on a centre and 1 point on a share nine times in ten, but another choice of orbitals often changes a share by 10 to 60% of itself, and typically moves a centre by 0.1 eV, or by 0.3 for an early metal's d and 0.7 for a metal's p."}, "notes": ["Our DFT code projects the states on free atoms' orbitals, made orthogonal by Löwdin's method, and our own script averages over energy, so counts and shares are approximate.", "A shell's centre is the mean energy of the middle 80% of its filled states, over all its element's atoms, and its marks are the means around their 10% and 90% points. Its count includes its share of the bonds, so a formally empty shell has one too.", "Energies are from the valence-band top, and states are counted down to −17 eV. A shell may have gaps between its marks, so its centre is a mean and needn't be a level. Weight in a distant band can pull a mark far out, and the centre too.", "The shares of the highest filled and the lowest empty state are means over any states that are degenerate with them. Those within 0.3 eV can differ, since a flatter band nearby can outweigh that state.", "These states are calculated without spin–orbit coupling, which would split Bi 6p and Rb 4p, and could mix or swap the make-up of the band edges.", "The remaining notes are on the crystal's structure and ground state.", "Without spin–orbit coupling, the gap in r²SCAN+rVV10 of a compound of Pb, Bi or Po can be far wider than the real one, as it is in PbTe and Bi₂Te₃.", "With spin–orbit coupling a gap in r²SCAN+rVV10 is usually too narrow, so it needn't be nearer the real one than the gap without."], "caution": "Some of these results are doubtful; see the notes after them.", "structure": {"cell": {"a": 5.786, "c": 11.725}, "sites": [["Rb", "4f", "1/3", "2/3", 0.5856], ["Na", "2b", 0, 0, 0.25], ["Bi", "2c", "1/3", "2/3", 0.25]], "relaxed_in": "r²SCAN+rVV10", "starting_structure": "a calculated one, made by putting other elements into a structure from the Materials Project or the Crystallography Open Database and relaxing it with the learned potential PET-OMat"}, "values": {"filled_shells": {"Rb 4p": {"electrons_per_atom": 6.0, "centre_eV": -12.22, "lower_mark_eV": -12.4, "upper_mark_eV": -12.0}, "Bi 6s": {"electrons_per_atom": 1.8, "centre_eV": -9.11, "lower_mark_eV": -9.2, "upper_mark_eV": -9.1}, "Bi 6p": {"electrons_per_atom": 4.7, "centre_eV": -0.51, "lower_mark_eV": -1.2, "upper_mark_eV": -0.2}}, "shares_within_0.3_eV_of_the_valence_band_top_percent": {"Bi 6p": 92, "the rest": 8}, "shares_within_0.3_eV_of_the_conduction_band_bottom_percent": {"Bi 6s": 17, "Bi 6p": 14, "the rest": 69}, "shares_of_the_highest_filled_state_percent": {"Bi 6p": 95, "the rest": 5}, "shares_of_the_lowest_empty_state_percent": {"Bi 6s": 20, "the rest": 80}}, "ground_state": {"method": "r²SCAN+rVV10", "program": "our DFT code", "energy_above_hull_meV_per_atom": 0, "magnetic_order": "none"}, "notes_on_the_results": {"notes": ["The highest energy at which Rb 4p holds most of the states is −11.93 eV, and the next band begins 2.65 eV above that.", "At the conduction-band bottom the band is so light that few k-points lie near it, so the shares within 0.3 eV of it may be off by 10 points.", "The rest of the states lies in shells that aren't named, such as most elements' outer s, or in no orbital, as between the atoms. At the conduction-band bottom it is so large that the named shells are a poor description. Most metals' empty p shells aren't projected on, so their neighbours' counts and shares take in part of that weight."]}, "run_times": {"this_property": ["Our DFT code, r²SCAN+rVV10 single point with density of states (8 atoms, 108 k-points, 605-point k-mesh for the density of states): 23 s on 16 vCPUs (Intel Xeon)."]}}